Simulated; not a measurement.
{"formula": "PbSe", "space_group": "Fm-3m", "property": "point defect", "of": {"defect": "La on Pb's site"}, "method": {"name": "DD-RSH-CAM supercell at one k-point, with the atoms relaxed from where r²SCAN+rVV10 left them after a search in PBEsol, and corrected for its size, with r²SCAN+rVV10's changes of energy in a larger supercell of 128 atoms", "program": "VASP 6.6.1, with our DFT code for the band gap and the permittivities, and pydefect 0.10.1 for the correction", "known_error": "Seventeen donors' levels were 0.19 eV from measured ones on average, but the six deeper than 0.1 eV were 0.4 off and the worst 1.7; those tests had no larger supercell and no relaxation in the hybrid."}, "notes": ["Charges from +1 to −1 were calculated, in a supercell of 54 atoms whose images lie 13.0 Å apart. There, at one mean-value k-point, away from Γ, VASP relaxed seven defect structures with PBEsol, and then, with r²SCAN+rVV10, the best at each charge that the defect held. A relaxation stops, often at its first step in the second functional, once it is predicted to gain under 4 meV more in the first or 8 meV in the second, and that gain is counted. One that runs out of steps may have up to 50 meV left. The size correction (after Kumagai and Oba) uses a static permittivity of over 200.", "Where La has a partly filled d or f shell, its levels are less sure, since its starting structures and spins are r²SCAN's, and a hybrid too can misplace such a shell.", "A DX centre isn't ruled out, since the search has missed that deep state of charge −1 in other such donors. Only the nearest neighbours are listed, so longer bonds may be left out.", "A shallow level's depth isn't the hybrid's own, since the model takes its mass and permittivity from the study in r²SCAN.", "The remaining notes are on the crystal's structure and ground state.", "Without spin–orbit coupling, the gap in r²SCAN+rVV10 of a compound of Pb, Bi or Po can be far wider than the real one, as it is in PbTe and Bi₂Te₃.", "With spin–orbit coupling a gap in r²SCAN+rVV10 is usually too narrow, so it needn't be nearer the real one than the gap without."], "caution": "Some of these results are doubtful; see the notes after them.", "values": {"host_band_gap_eV": 0.53, "stable_charges": [1, 0], "further_charges_may_be_stable": true, "transition_levels": [{"charges": "+1/0", "above_valence_band_eV": 0.53, "below_conduction_band_eV": 0.0, "kind": "shallow donor"}]}, "structure": {"cell": {"a": 6.14}, "sites": [["Pb", "4a", 0, 0, 0], ["Se", "4b", 0.5, 0.5, 0.5]], "relaxed_in": "r²SCAN+rVV10", "starting_structure": "a measured one from the Crystallography Open Database"}, "ground_state": {"method": "r²SCAN+rVV10", "program": "our DFT code", "energy_above_hull_meV_per_atom": 0, "magnetic_order": "none"}, "notes_on_the_results": {"notes": ["VASP then relaxed the perfect cell and two of the defect's structures in DD-RSH-CAM, on the same lattice but without dispersion forces. The perfect cell's atoms hardly moved. The valence-band top is the perfect cell's highest level, moved by r²SCAN's step from its k-point to the true top, and the gap of 0.5 eV is DD-RSH-CAM's by our DFT code. Spin–orbit coupling is left out, and may narrow that gap by up to about 1 eV. DD-RSH-CAM's share of exact exchange falls from 100% at short range to 6% at long range, which is the inverse of the crystal's electronic permittivity, and is half way between at 0.4 Å.", "With r²SCAN+rVV10, VASP also relaxed the states that are stable or nearly so in a larger supercell, of 128 atoms whose images lie 17.4 Å apart, and corrected them likewise. That changed their energies by +0.16 eV at +1. DD-RSH-CAM wasn't run in that cell, and its energies at those charges are given the same changes.", "As the Fermi level rises through the gap, the defect's charge goes from +1 to 0. (+1/0) is shallow: no deeper state of its electron was found, and a hydrogen-like model with a calculated band mass of 0.17 free-electron masses binds it by under 0.01 eV. No negative state was found to be stable in the gap.", "Counting from the valence-band top, the study from r²SCAN+rVV10's energies, in HSE06's gap of 0.7 eV, has (+1/0) shallow, under 0.01 eV from the conduction-band bottom by a hydrogen-like model.", "At a charge of +1, it has 6 Se at 3.00 Å, where Pb had 6 Se at 3.07 Å.", "In DD-RSH-CAM some of the charge is in a band at a charge of 0, so that state is left out.", "The defect's own relaxation in DD-RSH-CAM gained 0.00 eV at +1.", "These further numbers aren't settled. A state at a charge of 0 isn't counted, since some of the charge is in a band. If it is counted, then by DD-RSH-CAM's own states, at +1 and 0, (+1/0) lies 0.23 eV inside the conduction band. The energy of so spread an electron depends on the cell. At its one k-point, the perfect crystal's lowest empty level lies 0.48 eV above the conduction-band bottom, and the electron gains up to 0.10 eV by exchange with itself.", "The remaining notes are on the crystal's structure and ground state.", "An estimate puts this formula's other structure higher. It rests on a stored DFT result in our DFT code's r²SCAN+rVV10."]}, "run_times": {"this_property": ["Our DFT code, r²SCAN DFPT permittivity and Born charges with their ground state (2 atoms, 9×9×9 k-mesh, 9×9×9 k-mesh for the density and further k-points of its own for the field's response): 11 s on 4 vCPUs (AMD EPYC).", "Our DFT code, RPA@r²SCAN dielectric matrix at one q-point with its ground state (2 atoms, 2×2×2 k-mesh, 519 empty bands, 150 eV screening cutoff): 3 s on 4 vCPUs (AMD EPYC).", "Our DFT code, DD-RSH-CAM single point (2 atoms, 6×6×6 k-mesh): 7 s on 16 vCPUs (AMD EPYC).", "Our DFT code, r²SCAN single point, 2 runs (2 atoms): 3 s (6×6×6 k-mesh) and 5 s (9×9×9 k-mesh) on 4 vCPUs.", "Our DFT code, r²SCAN single point with band energies, 3 runs (2 atoms, 7×7×7 k-mesh): from 3 s (bands at 3 k-points) to 5 s (bands at 4 k-points) on 4 vCPUs, summing to 13 s.", "Our DFT code, HSE06 single point (2 atoms, 6×6×6 k-mesh): 5 s on 16 vCPUs (AMD EPYC).", "Our DFT code, r²SCAN DFPT Γ-point phonons, permittivity and Born charges with their ground state (2 atoms, 9×9×9 k-mesh, 9×9×9 k-mesh for the density and further k-points of its own for the field's response): 30 s on 4 vCPUs (Intel Xeon).", "Our DFT code, r²SCAN DFPT Γ-point phonons with their ground state (2 atoms, 14×14×14 k-mesh): 6 s on 16 vCPUs (AMD EPYC).", "pydefect, finite-size charge corrections, 8 runs: 2 to 3 s each on 4 vCPUs, summing to 17 s.", "Its runs, timed or not, include those on the perfect crystal, and the semilocal search for the defect's structures."]}}